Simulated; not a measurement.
{"formula": "Rh2PdSb", "space_group": "I4/mmm", "property": "plasma frequency and Fermi velocity", "method": {"name": "r²SCAN", "program": "The DFT code and BoltzTraP2 26.3.1", "known_error": "In our tests on 28 metals, its plasma frequencies missed the measured ones by 13% in the median and were mostly too high, most of all in the magnets Fe and FeSn, at 1.7 and 2.6 times the measured."}, "notes": ["BoltzTraP2 interpolated the bands from 725 irreducible k-points. The sums over the Fermi surface are at 300 K, without spin–orbit coupling. The plasma frequency is Drude's, unscreened. All electrons are taken to have one mean free path λ, which isn't calculated. Correlations that make electrons heavier are left out."], "structure": {"cell": {"a": 4.16, "c": 7.135}, "sites": [["Rh", "4d", 0, 0.5, 0.25], ["Pd", "2a", 0, 0, 0], ["Sb", "2b", 0, 0, 0.5]], "relaxed_in": "r²SCAN", "starting_structure": "a calculated one from the Alexandria database"}, "values": {"plasma_frequency_eV": 5.1, "rms_fermi_velocity_1e5_m_per_s": 4.06, "resistivity_times_mean_free_path_1e-16_ohm_m2": 9.28, "lowest_plasma_frequency_eV": 4.56, "highest_plasma_frequency_eV": 6.04, "resistivity_times_mean_free_path_along_best_axis_1e-16_ohm_m2": 7.18, "resistivity_times_mean_free_path_along_worst_axis_1e-16_ohm_m2": 10.9}, "ground_state": {"method": "r²SCAN", "program": "dft", "energy_above_hull_meV_per_atom": 64, "magnetic_order": "none"}, "notes_on_the_results": {"notes": ["The plasma frequency is 4.56 eV in the ab plane and 6.04 along c, with a root mean square of 5.10. On their own k-mesh, these sums have 0.93 states per eV and atom at the Fermi level.", "The resistivity times λ is 10.9 × 10⁻¹⁶ Ω m² in the ab plane and 7.18 along c, with a harmonic mean of 9.28."]}, "run_times": {"this_property": ["r²SCAN single point with band energies, 5 runs (4 atoms, 800 k-points): from 8 s (bands at 114 k-points) to 23 s (bands at 725 k-points) on 4 vCPUs (AMD EPYC), summing to 75 s.", "BoltzTraP2, band interpolation and Boltzmann transport, 3 runs (4 atoms, 5 bands): from 13 s (725 irreducible k-points) to 17 s (301 irreducible k-points) on 4 vCPUs (AMD EPYC), summing to 47 s.", "Together these used 8.1 vCPU-minutes."]}}